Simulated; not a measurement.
{"formula": "Y4Sb3S", "space_group": "Cmmm", "property": "relaxed structure and formation energy", "method": {"name": "r²SCAN+rVV10", "program": "dft"}, "notes": ["A learned potential took the relaxation's first steps, and DFT finished it. No distortion of lower symmetry was looked for, except any that an order of spins or orbitals brings, so the crystal may be unstable against one.", "The values with spin–orbit coupling rest on a further run, with no atom moved. All the others leave it out.", "The hull is built from a list of measured and predicted phases of these elements, in the same method. Most of those were relaxed by a learned potential and then loosely by DFT, which in a few left the potential's cell as it was.", "In our tests the cohesive energies of 22 transition metals missed by 0.4 eV per atom on average, and a compound carries its elements' errors in proportion.", "The states at the Fermi level are averaged over about 0.1 eV.", "A label such as Y1 counts that element's sites, in the structure's order.", "The formation energy is relative to hcp Y (ferromagnetic in r²SCAN+rVV10, unlike the real metal; the moments lower that metal by about 40 meV per Y atom), rhombohedral Sb and orthorhombic S₈.", "Our list of phases has no other structure of this formula, so none was compared."], "structure": {"cell": {"a": 8.532, "b": 12.066, "c": 4.265}, "sites": [["Y", "4g", 0.2403, 0, 0], ["Y", "4j", 0, 0.2441, 0.5], ["Sb", "2c", 0.5, 0, 0.5], ["Sb", "4e", 0.25, 0.25, 0], ["S", "2d", 0, 0, 0.5]], "relaxed_in": "r²SCAN+rVV10", "before_relaxation": {"source": "a calculated one from the Alexandria database", "space_group": "Cmmm", "cell": {"a": 8.583, "b": 12.116, "c": 4.288}, "sites": [["Y", "4g", 0.2393, 0, 0], ["Y", "4j", 0, 0.2433, 0.5], ["Sb", "2c", 0.5, 0, 0.5], ["Sb", "4e", 0.25, 0.25, 0], ["S", "2d", 0, 0, 0.5]]}}, "values": {"formation_energy_eV_per_atom": -1.592, "energy_above_hull_meV_per_atom": 38, "cohesive_energy_eV_per_atom": 5.2, "band_gap_eV": 0.0, "states_at_fermi_level_per_eV_per_atom": 0.24, "unenhanced_sommerfeld_coefficient_mJ_per_K2_per_mol_of_atoms": 0.56, "density_g_per_cm3": 5.7, "volume_Å3_per_atom": 27.44, "magnetic_order": "none", "formation_energy_with_spin_orbit_eV_per_atom": -1.593, "band_gap_with_spin_orbit_eV": 0.0, "states_at_fermi_level_with_spin_orbit_per_eV_per_atom": 0.24, "dimensions_of_bonding": 3, "is_polar": false, "nearest_neighbours_Å": {"Y–S": 2.94, "Y–Sb": 3.02}, "neighbours": {"Y1": "2 S at 2.96 Å and 4 Sb (2 at 3.02 and 2 at 3.08 Å)", "Y2": "1 S at 2.94 Å and 5 Sb (4 at 3.02 and 1 at 3.09 Å)", "Sb1": "6 Y (4 at 3.08 and 2 at 3.09 Å) [octahedron]", "Sb2": "6 Y at 3.02 Å [octahedron]", "S": "6 Y (2 at 2.94 and 4 at 2.96 Å) [SY₆ octahedron]"}, "lowest_mixture_of_other_formulas": [{"formula": "YSb", "space_group": "Fm-3m", "share_of_atoms": 0.75, "formation_energy_eV_per_atom": -1.405, "structure_is_from": "the Materials Project"}, {"formula": "YS", "space_group": "Fm-3m", "share_of_atoms": 0.25, "formation_energy_eV_per_atom": -2.308, "structure_is_from": "the Materials Project"}], "energy_above_that_mixture_meV_per_atom": 38}, "notes_on_the_results": {"notes": ["No lower state came from starting with parallel spins."], "on_the_method": {"known_error": "On compounds with a large volume per atom in our tests, it missed measured formation enthalpies by 0.06 eV per atom and volumes by 1.7% on average. Its competing phases and elements may have used any of our builds. Put on one zero, their energies agreed within 0.13 meV per atom in nine of ten, but about one magnetic run in fifty ended in another state."}}, "run_times": {"relaxation_and_ground_state": ["The learned potential PET-MAD, first guess at the structure, which DFT may not use (8 atoms): 11 s on 4 vCPUs (Intel Xeon).", "r²SCAN+rVV10 single point, 5 runs (8 atoms): from 8 s (54 k-points, spin-polarised) to 16 s (384 k-points) on 4 vCPUs (AMD EPYC), summing to 56 s.", "r²SCAN+rVV10 relaxation (8 atoms, 180 k-points, 5 steps): 6 s on 16 vCPUs (AMD EPYC).", "r²SCAN+rVV10 single point with band energies (8 atoms, 224 k-points, bands at 168 k-points): 6 s on 16 vCPUs (AMD EPYC).", "r²SCAN+rVV10 single point with density of states (8 atoms, 96 k-points, 768-point k-mesh for the density of states): 10 s on 16 vCPUs (AMD EPYC).", "r²SCAN+rVV10+SOC single point with density of states (8 atoms, 96 k-points, 768-point k-mesh for the density of states): 20 s on 16 vCPUs (AMD EPYC).", "Together these used 16 vCPU-minutes."]}}